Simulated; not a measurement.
{"formula": "CuMg5O6", "space_group": "C2/m", "property": "refractive index and optical absorption", "method": {"name": "r²SCAN by independent particles, moved to HSE06's gap, without excitons, local fields, phonons or spin–orbit coupling", "program": "dft", "known_error": "We have no test on magnets, and in our tests on 54 other crystals with direct gaps over 1.2 eV, it missed the refractive index measured below the gap by 3% on average."}, "notes": ["The onsets share the error of HSE06's gap. In our tests on nine magnetic oxides of copper, HSE06's gap was always wider than the measured one, by 1.4 eV on average.", "The remaining notes are on the crystal's structure and ground state.", "r²SCAN can choose the wrong magnetic order, or give one to a crystal that really has none."], "caution": "Some of these results are doubtful; see the notes after them.", "values": {"refractive_index_at_long_wavelengths": 1.74, "electronic_permittivity": 3.04, "refractive_index_at_589_nm": 1.77, "refractive_index_at_589_nm_by_polarisation": {"at 34° from a": 1.7, "along b": 1.79, "at 56° from c": 1.8}, "birefringence_at_long_wavelengths": 0.085, "birefringence_at_589_nm": 0.101, "abbe_number": 41, "onset_of_direct_absorption_at_1_per_μm_eV": 3.67, "onset_above_band_gap_eV": 0.04, "onset_of_direct_absorption_at_10_per_μm_eV": 4.49, "direct_absorption_at_589_nm_per_μm": 0, "efficiency_of_an_ideal_solar_cell_0.5_μm_thick_by_direct_absorption_percent": 0.4}, "structure": {"cell": {"a": 5.244, "b": 8.795, "c": 5.247, "beta": 112.06}, "sites": [["Cu", "2a", 0, 0, 0], ["Mg", "2d", 0, 0.5, 0.5], ["Mg", "4g", 0, 0.3356, 0], ["Mg", "4h", 0, 0.1631, 0.5], ["O", "4i", 0.266, 0, 0.7349], ["O", "8j", 0.2433, 0.1667, 0.2465]], "relaxed_in": "r²SCAN", "starting_structure": "a calculated one from the Alexandria database"}, "ground_state": {"method": "r²SCAN", "program": "dft", "energy_above_hull_meV_per_atom": 42, "magnetic_order": "antiferromagnetic"}, "notes_on_the_results": {"notes": ["Every transition is moved up by 2.61 eV, which makes the least direct gap 3.67 eV, as in HSE06. The band gap in HSE06 is 3.63 eV, and without phonons nothing is absorbed between the two.", "The transition across r²SCAN's least direct gap is forbidden or nearly so: its Kane energy 2|p|²/m is under 0.01 eV. No transition at that point up to 3.0 eV higher has a mean Kane energy of 1 eV.", "Some polarisation reaches 1 per μm at 3.67 eV, and each has done so by 4.18 eV. But they don't all reach it at once until 4.49 eV.", "Up to 11 eV, the mean ε₂, smoothed, has peaks of 0.93 at 4.5 eV, 0.88 at 5.3 eV and 1.6 at 6.2 eV.", "The shift exceeds the gap that it corrects, so the strength of the absorption near the edge is uncertain. Where that absorption is strong, the index is uncertain too, even at long wavelengths. In a magnet one shift for all transitions is crude, and those within an ion's own shell, which colour many such crystals, are missing.", "The remaining notes are on the crystal's structure and ground state.", "Without a U, the gap in r²SCAN of a compound with moments on an open d shell can be several times too narrow."]}, "run_times": {"this_property": ["HSE06 single point with band energies (24 atoms, 32 k-points, bands at 6 k-points, spin-polarised): 46 s on 16 vCPUs (AMD EPYC).", "r²SCAN single point with independent-particle optics, 2 runs (24 atoms, 196 k-points, spin-polarised): 24 s (1 k-point for the optics, 29 empty bands) and 11 min (57 empty bands) on 16 vCPUs (AMD EPYC).", "Together these used 3.3 vCPU-hours."]}}